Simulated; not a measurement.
{"step": "SiH3CH3* → CH3* + SiH3*", "covered_by": "(EtCp)*, 5 in the cell, or 3.4 a nm²", "abbreviations": {"EtCp": "ethylcyclopentadienyl, C7H9"}, "face": "CoSi₂(111)", "about": "Part of a network of reactions for the thermal atomic layer deposition of CoSi2 on itself. The slab was cut from the crystal at rev-vdW-DF2's lattice (a = 5.349 Å), and is 10.7 Å thick, with its lowest 50% of atoms held and Si outermost. In rev-vdW-DF2 it had the lowest surface energy of 18 endings of 9 low-index faces that aren't polar, each in its smallest cell, at chemical potentials midway between those of the film's equilibria with its two neighbouring solids. In rev-vdW-DF2's tests of this slab with Cl, CO and an adatom, a finer k-mesh than the energies' moved an energy of adsorption by up to 0.02 eV (1.6%), a wider cell (where the site was the same) by 0.01 eV (1.2%), and more held layers by 0.09 eV (7.5%), where the percentages are of those energies' mean size.", "method": "Plane-wave PAW DFT in our DFT code. rev-vdW-DF2 made the structures and vibrations, from starts that learned potentials proposed, and r²SCAN+rVV10, optB88-vdW and RPBE are single points on those structures. optB88-vdW is close kin to rev-vdW-DF2, so their agreement shows little. RPBE has no dispersion, so it binds large fragments too weakly, to the slab and to each other. A star marks what is adsorbed. Energies are electronic, with no zero-point energy unless they say so. PET-MAD ran with D3 dispersion. The slab is Co48Si96, with its lowest 72 atoms held, in a cell of 1.49 nm² by 30 Å, with a dipole correction. Its k-mesh is 2×2 shifted for structures and 3×3 shifted for energies, which are extrapolated from a Gaussian smearing of 0.2 eV. Each energy had a search for lower electronic states. rev-vdW-DF2's also tested for a magnet, and the other methods have spin only where it found one. In a bond or a structure the slab's atoms are marked (s) and the layer's (l), and z is from the slab's highest atom under the layer alone. Atoms count as bonded within 1.22 times the sum of their covalent radii plus 0.1 Å, and hollows of different stacking aren't told apart. Wavenumbers are with the slab held still, so by the reduced mass the stretch of a bond to one of its atoms is too low, by up to about half where that atom is much the lighter. The layer is held still too, so the stretch of a heavy atom's bond to one of its light atoms can be several times too low. The layer's copies are spectators, and whatever the equation names is added to them. Every structure has that same count, which stay whole on the slab but are arranged anew, and its energy is taken against the layer alone, as its own search arranged it, which needn't be the lowest way. What is added can squeeze the spectators into the rest of a small cell, which can cost more than on a wide face at this coverage. Only a metal atom that is added, bare or in a complex, may bond to spectators, and not if one of its ligands is their like. Any other bond to one counts as another species, and so as another step. Whether such a layer would form, or last at a process's temperature, isn't tested here. Each reactant and product is at its lowest found, in a cell of its own with the whole layer. But SiH3CH3* was sought by landing the free molecule, so a lower form may lie behind a barrier. A path may pass through such a form, and the values still count from the given one.", "the_layer_alone_in_rev-vdW-DF2": {"copies_by_their_bonds": {"C to 1 Co and 1 Si (×2); C to 1 Si": 1, "C to 1 Co and 1 Si; C to 1 Si (×2)": 1, "C to 1 Co; C to 1 Co and 1 Si; C to 1 Si": 1, "C to 1 Co; C to 1 Si (×2)": 1, "C to 1 Si": 1}}, "search": "The learned potential PET-MAD began 18 scans and 40 guesses with the bonds half made, tried tops in 112 further arrangements of the spectators, and refined the lowest. DFT tried 2 of its lowest paths, and a lower one may exist. Moves between sites, of the spectators too, are taken to be faster than the step.", "known_errors": ["Against 15 barriers of small molecules on Ru, Rh, Ir and NiAl, derived from measurements (three are those of functionals that match molecular beams, one of them RPBE), the mean absolute error was 0.41 eV (46% of the mean size) in rev-vdW-DF2, 0.50 (55%) in r²SCAN+rVV10, 0.35 (39%) in optB88-vdW and 0.16 (18%) in RPBE. On average rev-vdW-DF2 put the 7 from the gas 0.56 eV (77%) too low, the 5 splittings on the surface 0.29 eV (31%) too low and the 3 recombinations 0.28 eV (22%) too high. In rev-vdW-DF2, 29 differences between them of over 0.2 eV (0.87 on average) were 58% off, and 86% had the right sign. So rev-vdW-DF2 missed our pass mark (0.2 eV and 25%, with differences under 50% off and 85% right in sign). RPBE met it. Trends between faces are barely tested. No measured case had a halogen, a precursor or a large ligand, or was on Mo or a silicide.", "That check is of clean faces. Among spectators only two values were checked, water's binding among O on Ru and CO's barrier to burning among O on Rh (with 0.44 of a layer, against the measured 0.5), and the mean absolute error was 0.18 eV (20% of the mean size) in rev-vdW-DF2, 0.33 (37%) in r²SCAN+rVV10, 0.18 (21%) in optB88-vdW and 0.27 (30%) in RPBE. These are too few for a pass.", "A lower arrangement may exist. A fragment that is no step's reactant has seldom had such a start.", "Of 161 random states and tops on covered faces, a search twice as long from another seed found one lower by over 0.1 eV for 29 (18%), by 1.12 eV at most, and only a higher one for 25. It found one for 1 of the 2 that had none.", "In 14 random cases with no spin in the narrower cells, VASP's r²SCAN+rVV10 gave the saddles' heights over their two ends within 0.008 eV of this program's on average (1.0% of their mean size), and 0.04 eV at worst."], "outcome": "On the lowest proposed path DFT couldn't converge this step's saddle, so the barrier is only an estimate, which may be too high or too low. The top is no stationary point: DFT relaxed it with its reacting coordinates held where PET-MAD's path was highest, and with springs on any other bond within the adsorbate that was about to part. ", "top_above_the_reactants_eV": {"clean": {"rev-vdW-DF2": 1.71, "r²SCAN+rVV10": 1.65, "optB88-vdW": 1.8, "RPBE": 1.96}}, "top_above_the_free_molecule_eV": {"clean": {"rev-vdW-DF2": 1.43, "r²SCAN+rVV10": 1.37, "optB88-vdW": 1.46, "RPBE": 2.1}}, "top_above_the_products_eV": {"clean": {"rev-vdW-DF2": 2.44, "r²SCAN+rVV10": 2.64, "optB88-vdW": 2.41, "RPBE": 2.41}}, "reaction_energy_eV": {"covered": {"rev-vdW-DF2": -0.32, "r²SCAN+rVV10": -0.2, "optB88-vdW": -0.65, "RPBE": -0.75, "range": "0.55 eV, 115% of their mean size (0.45 eV without RPBE)", "signs": "agree"}, "clean": {"rev-vdW-DF2": -0.74, "r²SCAN+rVV10": -0.99, "optB88-vdW": -0.61, "RPBE": -0.44}}, "in_rev-vdW-DF2": {"apart": {"SiH3CH3*": "it lies clear of the slab", "CH3*": "C to 1 Si", "SiH3*": "Si to 1 Co and 1 Si"}, "at_the_top": {"bonds_to_the_slab_Å": {"C1–Co(s)": [2.34]}, "own_bonds_Å": {"C1–H2": 1.09, "C1–H3": 1.09, "C1–H4": 1.09, "Si5–H6": 1.5, "Si5–H7": 1.51, "Si5–H8": 1.5}, "bader_charge_e": -0.16, "bader_charges_e": {"C1": -0.29, "H2": 0.04, "H3": 0.03, "H4": 0.02, "Si5": 1.98, "H6": -0.65, "H7": -0.64, "H8": -0.65}, "work_function_eV": {"the_layer_alone": 3.71, "with_it": 3.84}, "moment_of_the_cell_μB": 0.38, "wavenumbers_cm-1": "393i 70 98 117 178 197 220 325 341 344 711 734 790 837 902 922 1330 1382 2053 2098 2121 2982 3122 3153", "to_the_nearest_spectators_Å": ["H3–H(l) 1.84", "H4–H(l) 2.07", "H3–H(l) 2.33"], "structure_Å": "C1 0.00 0.00 1.70; H2 -0.25 -1.00 2.06; H3 -0.70 0.76 2.03; H4 1.05 0.27 1.70; Si5 0.93 0.31 4.17; H6 2.31 0.89 4.12; H7 0.21 1.03 5.29; H8 1.07 -1.13 4.56; Co(s) -0.47 0.14 -0.59; H(l) -0.57 2.60 1.91; H(l) 1.87 -1.62 1.88; H(l) -2.85 1.60 2.40"}}, "notes": ["Some of the clean face's values are from a cell of another width.", "In RPBE the reactant lies above the free molecule at this structure, so barriers and rates from that state mean little there."], "notes_on_the_results": {"doubts": ["SiH3*, with the layer, moves an atom of the slab by about 0.79 Å, so it doesn't simply lie on the face as that was cut."]}, "run_times": ["a search for a fragment's layers with the learned potential PET-MAD (272 atoms): 11,290 s on 16 vCPUs (AMD EPYC).", "anneals by molecular dynamics, and relaxations with a learned potential, and not DFT (224 atoms): 123 s on one shared H100.", "relaxations with a learned potential, and not DFT (224 atoms): 2 s on one shared H100.", "rev-vdW-DF2 relaxation of a slab in our DFT code, 4 runs (224 atoms): 333 to 843 s each on 16 vCPUs (AMD EPYC, Intel Xeon).", "rev-vdW-DF2 single point on a slab in our DFT code, with a search for lower electronic states, 3 runs (224 to 232 atoms): 294 to 1,655 s each on 32 vCPUs (AMD EPYC, Intel Xeon).", "a search for a fragment's poses with the learned potential PET-MAD (152 atoms): 346 s on 16 vCPUs (Intel Xeon).", "a search for a step's saddles with the learned potential PET-MAD, 2 runs (152 to 232 atoms): 3,163 to 9,890 s each on 16 vCPUs (AMD EPYC, Intel Xeon).", "a search for a fragment's poses among spectators with the learned potential PET-MAD (232 atoms): 1,305 s on 16 vCPUs (AMD EPYC).", "rev-vdW-DF2 search for a saddle and its ends in our DFT code, with the learned potential PET-MAD choosing the steps (232 atoms): 4,504 s on 16 vCPUs (AMD EPYC).", "r²SCAN+rVV10 single point on a slab in our DFT code, with a search for lower electronic states, 2 runs (224 to 232 atoms): 232 to 719 s each on 32 vCPUs (AMD EPYC).", "optB88-vdW single point on a slab in our DFT code, with a search for lower electronic states, 2 runs (224 to 232 atoms): 71 to 803 s each on 32 vCPUs (AMD EPYC).", "RPBE single point on a slab in our DFT code, with a search for lower electronic states, 2 runs (224 to 232 atoms): 40 to 640 s each on 32 vCPUs (AMD EPYC).", "rev-vdW-DF2 single point on a slab in our DFT code, with a search for lower electronic states (224 atoms): 77 s on 16 vCPUs (Intel Xeon).", "rev-vdW-DF2 force constants of an adsorbate by finite differences in our DFT code, 2 runs (232 atoms): 861 to 1,687 s each on 16 vCPUs (AMD EPYC, Intel Xeon)."]}